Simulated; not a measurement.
{"formula": "Na3HgF7", "space_group": "Cm", "property": "refractive index and optical absorption", "method": {"name": "r²SCAN by independent particles, moved to HSE06's gap, without excitons, local fields, phonons or spin–orbit coupling", "program": "dft", "known_error": "We have no test on magnets, and in our tests on 54 other crystals with direct gaps over 1.2 eV, it missed the refractive index measured below the gap by 3% on average."}, "notes": ["Spin–orbit coupling, which is left out, may change the gap and this spectrum.", "The onsets share the error of HSE06's gap. We have no test on such magnets, and in our tests on 44 magnetic insulators of 3d metals HSE06 missed the measured gap by 0.7 eV on average.", "Coordinates of k are in the reciprocal axes of the conventional cell.", "The remaining notes are on the crystal's structure and ground state.", "The ground state's two gaps alone don't show whether spin–orbit coupling has inverted the bands.", "r²SCAN can choose the wrong magnetic order, or give one to a crystal that really has none."], "caution": "Some of these results are doubtful; see the notes after them.", "values": {"refractive_index_at_long_wavelengths": 2.19, "electronic_permittivity": 4.79, "refractive_index_at_589_nm": 2.0, "refractive_index_at_589_nm_by_polarisation": {"at 15° from a": 1.83, "along b": 1.87, "at 19° from c": 2.27}, "birefringence_at_long_wavelengths": 0.66, "birefringence_at_589_nm": 0.435, "abbe_number": null, "onset_of_direct_absorption_at_1_per_μm_eV": 1.16, "onset_above_band_gap_eV": 0.29, "onset_of_direct_absorption_at_10_per_μm_eV": 1.17, "direct_absorption_at_589_nm_per_μm": 2.6, "efficiency_of_an_ideal_solar_cell_0.5_μm_thick_by_direct_absorption_percent": 22.2}, "structure": {"cell": {"a": 7.869, "b": 7.5, "c": 6.287, "beta": 124}, "sites": [["Na", "2a", 0, 0, 0], ["Na", "4b", -0.0019, 0.2649, 0.4594], ["Hg", "2a", 0.5261, 0, 0.98], ["F", "2a", -0.0666, 0, 0.2939], ["F", "2a", 0.3447, 0, 0.1327], ["F", "2a", 0.6502, 0, 0.7533], ["F", "4b", 0.1429, 0.2749, 0.221], ["F", "4b", 0.365, 0.2127, 0.724]], "relaxed_in": "r²SCAN", "starting_structure": "a calculated one from the Alexandria database"}, "ground_state": {"method": "r²SCAN", "program": "dft", "energy_above_hull_meV_per_atom": 42, "magnetic_order": "ferromagnetic", "kind_of_order_is_decided_in_this_method": false}, "notes_on_the_results": {"notes": ["Every transition is moved up by 0.76 eV, which makes the least direct gap 1.16 eV, as in HSE06. The band gap in HSE06 is 0.87 eV, and without phonons nothing is absorbed between the two.", "The transition across r²SCAN's least direct gap, at the zone-boundary point k = (0.5, 0.5, −0.5), is weak: its Kane energy 2|p|²/m is 0.04 eV, as a mean over polarisations. No transition at that point up to 3.0 eV higher has a mean Kane energy of 1 eV. But absorption is strong just above that gap, so the transition across the least direct gap doesn't describe the edge.", "Up to 8 eV, the mean ε₂, smoothed by 0.1 eV, has peaks of 6.6 at 1.2 eV, 4.5 at 2.7 eV and 3.4 at 3.9 eV.", "Light of 589 nm lies above the direct gap, so the index there is the real part of a complex one, which we haven't tested and which can change fast with the wavelength. The mean index rises by 0.6442 from 656 to 486 nm, for an Abbe number of 1.6, which doesn't count, since the crystal absorbs at or near those wavelengths.", "Sunlight (AM1.5G) offers 52.1 mA/cm² above the band gap of 0.87 eV, of which a film 500 nm thick on a mirror, with no reflection at its front, absorbs 41.6 by direct transitions. With only the radiative loss of a perfect absorber with that gap, a film's efficiency would be 22.2%. That is as uncertain as the absorption near the edge.", "The shift exceeds the gap that it corrects, so the strength of the absorption near the edge is uncertain. Where that absorption is strong, the index is uncertain too, even at long wavelengths. In a magnet one shift for all transitions is crude, and those within an ion's own shell, which colour many such crystals, are missing. If p, d or f levels of Hg form a band edge, spin–orbit coupling mixes them, which can brighten a weak or forbidden transition, though not one that parity forbids.", "The remaining notes are on the crystal's structure and ground state.", "The crystal's relaxation moved far from the starting structure.", "The magnetic order is undecided, since the lowest states are too close to rank with confidence.", "In r²SCAN, a gap as narrow as this crystal's is often half the real one, or less."]}, "run_times": {"this_property": ["HSE06 single point with band energies (11 atoms, 45 k-points, bands at 5 k-points, spin-polarised): 31 s on 16 vCPUs (AMD EPYC).", "r²SCAN single point with independent-particle optics (11 atoms, 600 k-points, 83 bands, k·p interpolation between the k-points, spin-polarised): 1.8 min on 16 vCPUs (Intel Xeon).", "r²SCAN single point with independent-particle optics (11 atoms, 600 k-points, 1 k-point for the optics, 14 empty bands, spin-polarised): 99 s on 16 vCPUs (Intel Xeon).", "Together these used 64 vCPU-minutes."]}}